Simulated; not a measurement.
{"formula": "Fe7Ir", "space_group": "Im-3m", "property": "shifts of the vibrations at Γ with pressure", "method": {"name": "harmonic modes at Γ, from force constants by displacements in r²SCAN, in cells with 2% less and more volume, with the shape and atoms relaxed, in the same magnetic order", "program": "The DFT code, with our own scripts for the modes and their slopes", "known_error": "In our only test on a metal, Sb, the slope was nearly twice the measured one, while in 14 insulators without moments, half of 62 measured slopes, all under 10 cm⁻¹ per GPa, were met within 0.4."}, "notes": ["A Grüneisen parameter is −d ln ν/d ln V, and a slope is that times the frequency over the bulk modulus, both at zero pressure and 0 K.", "In our tests, two codes' Grüneisen parameters differed by up to 0.15 for lines above 170 cm⁻¹, and mostly by up to 0.4 for those from 90 to 150, and none under 90 was compared. For a line near 90 cm⁻¹ that pressure softens fast, they were −5.9 and −4.4.", "In our tests on 20 non-magnetic metals in r²SCAN, 1.5 times the k-points along each axis changed the highest line's Grüneisen parameter by 3% or less in 18, and by 10 and 14% in the other two.", "The k-points can move a metal's low modes far: in our tests a denser mesh raised one by half in one metal, and made a large imaginary one real in another.", "The values leave out spin–orbit coupling.", "The remaining notes are on the crystal's structure and ground state.", "The magnetic orders were compared without spin–orbit coupling, which is strong on Ir, and can change which is lowest.", "r²SCAN can give a metal moments that are too large, or that the real one lacks, and can choose the wrong order."], "caution": "Some of these results are doubtful; see the notes after them.", "values": {"highest_mode_slope_cm-1_per_GPa": 3.3, "highest_mode_gruneisen_parameter": 2.05, "least_gruneisen_parameter_of_modes_from_50_cm-1": 1.0, "modes": [{"frequency_cm-1": 141, "symmetry": "T1u", "allowed_in": "infrared", "gruneisen_parameter": 1.0, "slope_cm-1_per_GPa": 0.8, "kinetic_energy_and_motion": "Fe 53%, Ir 47%"}, {"frequency_cm-1": 157, "symmetry": "T2u", "allowed_in": "neither Raman nor infrared", "gruneisen_parameter": 1.5, "slope_cm-1_per_GPa": 1.2, "kinetic_energy_and_motion": "Fe 100%"}, {"frequency_cm-1": 211, "symmetry": "T1u", "allowed_in": "infrared", "gruneisen_parameter": 1.49, "slope_cm-1_per_GPa": 1.6, "kinetic_energy_and_motion": "Fe 91%"}, {"frequency_cm-1": 222, "symmetry": "Eu", "allowed_in": "neither Raman nor infrared", "gruneisen_parameter": 1.18, "slope_cm-1_per_GPa": 1.4, "kinetic_energy_and_motion": "Fe 100%"}, {"frequency_cm-1": 238, "symmetry": "A2u", "allowed_in": "neither Raman nor infrared", "gruneisen_parameter": 2.05, "slope_cm-1_per_GPa": 2.5, "kinetic_energy_and_motion": "Fe 100%"}, {"frequency_cm-1": 284, "symmetry": "T2u", "allowed_in": "neither Raman nor infrared", "gruneisen_parameter": 2.2, "slope_cm-1_per_GPa": 3.2, "kinetic_energy_and_motion": "Fe 100%"}, {"frequency_cm-1": 286, "symmetry": "T1u", "allowed_in": "infrared", "gruneisen_parameter": 1.76, "slope_cm-1_per_GPa": 2.6, "kinetic_energy_and_motion": "Fe 100%"}, {"frequency_cm-1": 310, "symmetry": "T1u", "allowed_in": "infrared", "gruneisen_parameter": 2.05, "slope_cm-1_per_GPa": 3.3, "kinetic_energy_and_motion": "Fe 88%"}], "bulk_modulus_GPa": 193}, "structure": {"cell": {"a": 5.806}, "sites": [["Fe", "6b", 0, 0.5, 0.5], ["Fe", "8c", 0.25, 0.25, 0.25], ["Ir", "2a", 0, 0, 0]], "relaxed_in": "r²SCAN", "starting_structure": "a calculated one, made by putting other elements into a structure from the Materials Project or the Crystallography Open Database and relaxing it with the learned potential PET-OMat"}, "ground_state": {"method": "r²SCAN", "program": "dft", "energy_above_hull_meV_per_atom": 0, "magnetic_order": "ferromagnetic"}, "notes_on_the_results": {"notes": ["If it's really a metal, free electrons largely hide the infrared lines.", "A separate calculation of its harmonic spectrum, by frozen waves, found no imaginary mode at its own wavevectors."]}, "run_times": {"this_property": ["r²SCAN relaxation in a fixed cell, 3 runs (8 atoms, 10×10×10 k-mesh, spin-polarised, 1 step): 9 to 10 s each on 16 vCPUs (Intel Xeon), summing to 28 s.", "r²SCAN finite-difference Γ-point phonons with their ground state, 3 runs (8 atoms, 10×10×10 k-mesh, spin-polarised): 2.5 to 3.5 min each on 16 vCPUs (Intel Xeon), summing to 9.4 min.", "Together these used 2.6 vCPU-hours."]}}